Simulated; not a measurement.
{"formula": "Ta3PdN", "space_group": "Cmcm", "property": "optical response and colour of a metal", "method": {"name": "r²SCAN", "program": "dft", "known_error": "In our tests on 21 metals, its reflectance near 633 nm missed the measured one by 4 percentage points in the median, but by 19 to 28 in copper, TiN and AuAl₂, and in an earlier test by 38 in VN."}, "notes": ["The spectrum is that of independent particles, without local fields or spin–orbit coupling. The free electrons' damping isn't calculated, but taken as 0.1 eV. The transitions between bands are smeared by 0.1 eV, and their lifetimes, which would smooth peaks and dips, are left out.", "A reflectance is a flat surface's at normal incidence, and the colour is that of its mirror reflection in daylight. They and ε are means over polarisations. The film is free-standing and has that mean ε, and the sunlight is AM1.5G. The sphere is far smaller than the wavelength, and a value for a range is a mean over photon energy.", "The lowest plasmon is taken as the first energy at which ε₁ rises through zero with an ε₂ under 2, or under 5 if that zero is sharp. The strongest peak of energy loss can lie far higher. Over 8 eV ε₁ often grazes zero, so the plasmon can be many eV wide, and another zero could have counted. Its energy hasn't been tested against measurement."], "values": {"unscreened_plasma_energy_of_free_electrons_eV": 3.02, "least_unscreened_plasma_energy_over_polarisations_eV": 2.43, "polarisation_of_plasmon_and_onset": "along a", "lowest_plasmon_eV": 20.04, "interband_onset_eV": null, "reflectance_percent": {"450 nm": 54, "550 nm": 56, "633 nm": 55, "650 nm": 55}, "permittivity_at_633_nm": {"ε1": 3.3, "ε2": 25}, "interband_ε2": {"0.5 eV": 70, "0.75 eV": 61, "1 eV": 43, "1.25 eV": 31, "1.5 eV": 30, "2 eV": 24, "3 eV": 15, "5 eV": 10}, "colour_CIELAB": {"L*": 79, "a*": -1, "b*": 1, "C*": 2}, "sunlight_absorbed_by_an_opaque_piece_percent": 42, "daylight_through_a_10_nm_film_percent": 18, "width_of_hyperbolic_range_eV": 0.0, "absorption_of_a_small_sphere_in_water_um2_per_um3": {"400 to 700 nm": 13, "700 to 1350 nm": 4.2}, "mean_interband_ε2_from_800_to_2500_nm": 45}, "structure": {"cell": {"a": 3.095, "b": 10.898, "c": 8.675}, "sites": [["Ta", "4c", 0, 0.0335, 0.25], ["Ta", "8f", 0, 0.369, 0.0378], ["Pd", "4c", 0, 0.7495, 0.25], ["N", "4a", 0, 0, 0]], "relaxed_in": "r²SCAN", "starting_structure": "a calculated one from the Alexandria database"}, "ground_state": {"method": "r²SCAN", "program": "dft", "energy_above_hull_meV_per_atom": 103, "magnetic_order": "none"}, "notes_on_the_results": {"notes": ["The free electrons' plasma energy is 3.02 eV (3.5 along a, 2.4 along b and 3.0 along c). The plasmon is given for light polarised along a, where the crystal conducts best. That polarisation's ε₁ first rises through zero at 0.47 eV, but with an ε₂ of 91 that is too damped to count as a plasmon. The lowest zero that is sharp, or has little loss, is the plasmon at 20.04 eV.", "For light polarised along a, the ε₂ of the transitions between bands is already over 1 at 0.3 eV, the lowest energy that is looked at, so no onset is given. A clear window, in which it stays under 1 just above the plasmon, is looked for only where the plasmon lies under 5 eV.", "At 633 nm, depending on the polarisation, it reflects 54% along a, 54% along b and 58% along c, a contrast of 4 points.", "The absorption of a small sphere of it in water has no strong, clear peak between 0.5 and 5 eV, but rises to 45 μm² per μm³ by 5 eV. The sphere's plasmon needs ε₁ near −3.5 and a small ε₂.", "From 3.36 eV to 4.79 eV, ε₁ is negative for one polarisation and positive for another, and that is the widest of several such stretches. But to count as hyperbolic it has to be larger in size than ε₂ in both, and no such range is 0.05 eV wide. Within that stretch it comes nearest at 3.88 eV, where ε is −3.6 + 12i along a, 0.15 + 12i along b and 3.7 + 9.9i along c."]}, "run_times": {"this_property": ["r²SCAN single point with independent-particle optics (10 atoms, 432 k-points, 216-point k-mesh for the optics, 150 bands, k·p interpolation between the k-points): 2.1 min on 4 vCPUs (AMD EPYC)."]}}